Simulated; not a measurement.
{"formula": "Tb3Cu4Sn4", "space_group": "Immm", "property": "electric field gradients and quadrupole couplings", "method": {"name": "r²SCAN", "program": "our DFT code", "known_error": "In our tests on 74 crystals, 83 quadrupole couplings of various elements lay typically 10% from the measured ones, and within 25% four times in five, though small ones can be far off."}, "notes": ["The gradients are for atoms at rest. Vzz is the tensor's principal value of largest size. A coupling is the size of eQVzz/h, for the isotope's tabulated quadrupole moment Q (Stone, IAEA, INDC(NDS)-0833, 2021). A site's number counts its element's sites in the structure's order.", "Spin–orbit coupling is left out, which can move the gradients at and beside Sn. In our tests it moved some heavy elements' by next to nothing, and Bi's in Bi₂Se₃ by over half.", "In our tests on five metals of lanthanides with 4f in the core, each relaxed in both codes, our DFT code's and VASP's gradients at atoms other than the lanthanide and Pt differed by up to a quarter, and small ones and their asymmetries by more.", "Any hyperfine field from the 4f moments of Tb is left out.", "The remaining notes are on the crystal's structure and ground state.", "Tb is calculated as trivalent, with its 4f electrons held in the core, so their moment and levels are left out. Its PAW file is pslibrary's, regenerated with an added f projector that was set by agreement with VASP.", "The ground state's values with spin–orbit coupling are our DFT code's without it, plus the changes that VASP finds in r²SCAN, since our DFT code can't add it with our PAW files that hold 4f electrons in the core."], "caution": "Some of these results are doubtful; see the notes after them.", "values": {"sites": {"Tb1": {"Vzz_1e21_V_per_m2": null}, "Tb2": {"Vzz_1e21_V_per_m2": null}, "Cu": {"Vzz_1e21_V_per_m2": -1.82, "asymmetry": 0.71, "Vzz_axis": "at 15° to its shortest bond (to Cu)", "isotope": "63Cu", "quadrupole_coupling_size_MHz": 9.66, "highest_NQR_line_MHz": 5.22}, "Sn1": {"Vzz_1e21_V_per_m2": 10.5, "asymmetry": 0.48}, "Sn2": {"Vzz_1e21_V_per_m2": 11.0, "asymmetry": 0.59}}}, "structure": {"cell": {"a": 4.457, "b": 6.923, "c": 14.673}, "sites": [["Tb", "2a", 0, 0, 0], ["Tb", "4j", 0.5, 0, 0.368], ["Cu", "8l", 0, 0.3139, 0.3299], ["Sn", "4h", 0, 0.2022, 0.5], ["Sn", "4i", 0, 0, 0.2164]], "relaxed_in": "r²SCAN", "starting_structure": "a calculated one from the Materials Project"}, "ground_state": {"method": "r²SCAN", "program": "our DFT code", "energy_above_hull_meV_per_atom": 0, "magnetic_order_without_4f_moments": "none"}, "notes_on_the_results": {"notes": ["In 10²¹ V/m², Vzz comes out as −7.24 (asymmetry 0.30) at Tb1 and +4.8 (asymmetry 0.40) at Tb2. That isn't given as a value, since the 4f electrons are frozen as a round shell, which leaves out their own gradient.", "By Löwdin's projections, Cu's d orbitals hold 9.75 electrons, and dxy + dx²−y² − (dxz + dyz)/2 − dz² is +0.01, with z along the axis of Vzz. These counts move charge from anions to cations, so they compare only between sites with like neighbours, and to about 0.03 electron. A positive imbalance makes Vzz more positive, but uneven p orbitals, which aren't counted, often outweigh it.", "At Sn1 and Sn2, a coarser mesh of k-points may change the gradient by up to a quarter, or by 0.04 × 10²¹ V/m² where it is small."]}, "run_times": {"this_property": ["Our DFT code, r²SCAN single point with electric field gradients, 2 runs (11 atoms): 12 s (432 k-points) and 21 s (960 k-points) on 16 vCPUs (AMD EPYC).", "Our DFT code, r²SCAN single point (11 atoms, 432 k-points): 17 s on 16 vCPUs (AMD EPYC).", "Together these used 13 vCPU-minutes."]}}